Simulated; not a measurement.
{"formula": "C10H10N4O2", "space_group": "C2/c", "property": "electric field gradients and quadrupole couplings", "method": {"name": "r²SCAN+rVV10", "program": "dft", "known_error": "In our tests on 74 crystals, 83 quadrupole couplings of various elements lay typically 10% from the measured ones, and within 25% four times in five, though small ones can be far off."}, "notes": ["The gradients are for atoms at rest. Vzz is the tensor's principal value of largest size. A coupling is the size of eQVzz/h, for the isotope's tabulated quadrupole moment Q (Stone, IAEA, INDC(NDS)-0833, 2021). A site's number counts its element's sites in the structure's order.", "Our tests had no ²H, and no ¹⁴N in a molecule. Where water or a CH₃, NH₃ or NH₄ group turns, a measured coupling is an average, and can be far smaller.", "The remaining notes are on the crystal's structure and ground state.", "In a crystal of molecules, the gap in r²SCAN+rVV10 was typically 35 to 45% narrower than by G₀W₀ in our tests."], "caution": "Some of these results are doubtful; see the notes after them.", "values": {"sites": {"C1": {"Vzz_1e21_V_per_m2": 3.8, "asymmetry": 0.98}, "C2": {"Vzz_1e21_V_per_m2": -1.51, "asymmetry": 0.95}, "C3": {"Vzz_1e21_V_per_m2": 1.31, "asymmetry": 0.47}, "C4": {"Vzz_1e21_V_per_m2": -3.08, "asymmetry": 0.36}, "C5": {"Vzz_1e21_V_per_m2": -2.08, "asymmetry": 0.41}, "H1": {"Vzz_1e21_V_per_m2": 2.84, "asymmetry": 0.03, "isotope": "2H", "quadrupole_coupling_size_MHz": 0.197, "highest_NQR_line_MHz": 0.149}, "H2": {"Vzz_1e21_V_per_m2": 2.52, "asymmetry": 0.06, "isotope": "2H", "quadrupole_coupling_size_MHz": 0.174, "highest_NQR_line_MHz": 0.133}, "H3": {"Vzz_1e21_V_per_m2": 2.78, "asymmetry": 0.05, "isotope": "2H", "quadrupole_coupling_size_MHz": 0.192, "highest_NQR_line_MHz": 0.146}, "H4": {"Vzz_1e21_V_per_m2": 2.91, "asymmetry": 0.09, "isotope": "2H", "quadrupole_coupling_size_MHz": 0.201, "highest_NQR_line_MHz": 0.155}, "H5": {"Vzz_1e21_V_per_m2": 2.84, "asymmetry": 0.11, "isotope": "2H", "quadrupole_coupling_size_MHz": 0.196, "highest_NQR_line_MHz": 0.153}, "O": {"Vzz_1e21_V_per_m2": -16.5, "asymmetry": 0.15, "isotope": "17O", "quadrupole_coupling_size_MHz": 10.2, "highest_NQR_line_MHz": 3.05}, "N1": {"Vzz_1e21_V_per_m2": -4.89, "asymmetry": 0.21, "Vzz_axis": "at 85° to its shortest bond (to C)", "isotope": "14N", "quadrupole_coupling_size_MHz": 2.42, "highest_NQR_line_MHz": 1.94}, "N2": {"Vzz_1e21_V_per_m2": -8.54, "asymmetry": 0.1, "Vzz_axis": "at 54° to its shortest bond (to C)", "isotope": "14N", "quadrupole_coupling_size_MHz": 4.22, "highest_NQR_line_MHz": 3.27}}}, "structure": {"cell": {"a": 11.029, "b": 9.47, "c": 9.722, "beta": 115.36}, "sites": [["C", "8f", 0.0245, 0.2466, 0.4482], ["C", "8f", 0.0568, 0.0237, 0.3249], ["C", "8f", 0.0849, 0.3242, 0.5958], ["C", "8f", 0.2004, 0.0625, 0.5661], ["C", "8f", 0.2239, 0.065, 0.0182], ["H", "8f", 0.0286, 0.4207, 0.5865], ["H", "8f", 0.0819, 0.2565, 0.6857], ["H", "8f", 0.1903, 0.3492, 0.6285], ["H", "8f", 0.2014, 0.3572, 0.919], ["H", "8f", 0.2478, 0.1157, 0.674], ["O", "8f", 0.0767, 0.2802, 0.161], ["N", "8f", 0.0928, 0.1209, 0.443], ["N", "8f", 0.1344, 0.0885, 0.8697]], "relaxed_in": "r²SCAN+rVV10", "starting_structure": "a measured one from the Crystallography Open Database"}, "ground_state": {"method": "r²SCAN+rVV10", "program": "dft", "energy_above_hull_meV_per_atom": 230, "magnetic_order": "none"}, "notes_on_the_results": {"notes": ["By Löwdin's projections, N1's p orbital along the axis of Vzz holds 1.47 electrons, and the two across it 1.20 each on average; N2's p orbital along the axis of Vzz holds 1.58 electrons, and the two across it 1.16 each on average. These counts move charge from anions to cations, so they compare only between sites with like neighbours, and to about 0.03 electron. In our tests such counts followed large changes of a gradient, but not always those of about 10%.", "Where the asymmetry is near 1, Vzz's sign and axis say little.", "The remaining notes are on the crystal's structure and ground state.", "Its volume ends 11% smaller and its cell's a ends 8% shorter than in the measured structure from which it began. The calculation leaves out thermal and zero-point expansion."]}, "run_times": {"this_property": ["r²SCAN+rVV10 single point with electric field gradients (52 atoms, 100 k-points): 16 s on 16 vCPUs (AMD EPYC).", "r²SCAN+rVV10 single point (52 atoms, 100 k-points): 28 s on 16 vCPUs (AMD EPYC).", "Together these used 12 vCPU-minutes."]}}